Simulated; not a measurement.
{"formula": "Ba3CoO4", "space_group": "C2/c", "property": "Bader charges", "method": {"name": "r²SCAN+U (U = 2.3 eV on Co), with Bader's analysis of the density", "program": "our DFT code", "known_error": "In our tests on over 100 crystals, our DFT code's and VASP's mean charges of an element differed by 0.01 e in the median, and by about 0.3 e at most, in perchlorates, where our DFT code's match a calculation with all the electrons."}, "notes": ["Sites are numbered by element in the order of the structure's list, and are given only where an element's atoms differ by 0.05 e or more.", "A Bader charge is not an oxidation state: in a salt it's usually smaller, and in an alloy it also counts how the atoms share the space.", "Our own script averages the atoms' charges, and gives any maximum of the density on a bond between two like atoms of a non-metal or metalloid to those atoms.", "The remaining notes are on the crystal's structure and ground state.", "In our tests on oxides, the gap in r²SCAN with a U missed measured ones by 0.5 eV on average, and was about as often too wide as too narrow.", "r²SCAN+U can choose the wrong magnetic order, or give one to a crystal that really has none.", "With a U, an order of the d orbitals can distort a crystal far more than it really does."], "caution": "The crystal's structure or ground state is in some doubt; see the notes after the results.", "structure": {"cell": {"a": 11.942, "b": 7.858, "c": 7.214, "beta": 118.21}, "sites": [["Ba", "4e", 0, 0.6681, 0.25], ["Ba", "8f", 0.2055, 0.0378, 0.6635], ["Co", "4e", 0, 0.2578, 0.25], ["O", "4c", 0.25, 0.25, 0], ["O", "4e", 0, 0.0153, 0.25], ["O", "8f", 0.1181, 0.3615, 0.4889]], "relaxed_in": "r²SCAN+U (U = 2.3 eV on Co)", "starting_structure": "a guess, made by putting other elements into another crystal's structure, and relaxing or resizing it with learned potentials"}, "values": {"mean_charges_e": {"Ba": 1.51, "Co": 1.02, "O": -1.39}, "charges_of_unlike_sites_e": {"O1": -1.46, "O2": -1.38, "O3": -1.35}, "mean_basin_volumes_Å3": {"Ba": 23.7, "Co": 15.0, "O": 15.8}}, "ground_state": {"method": "r²SCAN+U", "program": "our DFT code", "energy_above_hull_meV_per_atom": 17, "magnetic_order": "ferromagnetic", "kind_of_order_is_decided_in_this_method": false}, "notes_on_the_results": {"notes": ["The remaining notes are on the crystal's structure and ground state.", "The crystal's relaxation began in space group R-3c with 16 atoms in the primitive cell, and didn't keep that symmetry.", "The magnetic order is undecided, since the lowest states are too close to rank with confidence.", "The gap depends on the order: in r²SCAN+U and on the same k-points, another state, with opposed spins and no net moment, has a gap that is 0.09 eV wider."]}, "run_times": {"this_property": ["Our DFT code, r²SCAN+U single point with Bader charges (16 atoms, 144 k-points, spin-polarised): 32 s on 16 vCPUs (AMD EPYC)."]}}